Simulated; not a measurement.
{"formula": "LaMnO3", "space_group": "Pm-3m", "property": "plasma frequency and Fermi velocity", "method": {"name": "r²SCAN+U (U = 1.7 eV on Mn)", "program": "The DFT code and BoltzTraP2 26.3.1", "known_error": "In our tests on 28 metals, its plasma frequencies missed the measured ones by 13% in the median and were mostly too high, most of all in the magnets Fe and FeSn, at 1.7 and 2.6 times the measured."}, "notes": ["BoltzTraP2 interpolated the bands from 140 irreducible k-points. The sums over the Fermi surface are at 300 K, without spin–orbit coupling. The plasma frequency is Drude's, unscreened. All electrons are taken to have one mean free path λ, which isn't calculated. Correlations that make electrons heavier are left out.", "These figures depend on the U, and this method can leave a real Mott insulator metallic.", "These are the figures of the magnetic order that is given, and can change much with that order.", "The remaining notes are on the crystal's structure and ground state.", "r²SCAN+U can choose the wrong magnetic order, or give one to a crystal that really has none."], "caution": "The crystal's structure or ground state is in some doubt; see the notes after the results.", "structure": {"cell": {"a": 3.907}, "sites": [["La", "1a", 0, 0, 0], ["Mn", "1b", 0.5, 0.5, 0.5], ["O", "3c", 0, 0.5, 0.5]], "relaxed_in": "r²SCAN+U (U = 1.7 eV on Mn)", "starting_structure": "a calculated one from the Alexandria database"}, "values": {"plasma_frequency_eV": 3.43, "rms_fermi_velocity_1e5_m_per_s": 7.31, "resistivity_times_mean_free_path_1e-16_ohm_m2": 32.5, "spin_polarisation_of_current_percent": 100}, "ground_state": {"method": "r²SCAN+U", "program": "dft", "energy_above_hull_meV_per_atom": 50, "magnetic_order": "ferromagnetic", "kind_of_order_is_decided_in_this_method": false}, "notes_on_the_results": {"notes": ["The mean plasma frequency is 3.43 eV for the majority spin and 0.00 eV for the minority spin, which add in squares. In these sums the two spins have 0.10 and 0.00 states per eV and atom. With one relaxation time, the current's spin polarisation is 100%, in favour of the majority spin.", "The remaining notes are on the crystal's structure and ground state.", "The crystal lies 50 meV per atom above another structure of this formula, a measured one (COD 1006141) in space group Pnma.", "The Mn ions lie on a symmetry axis and, by a rough count from the net moment, may have their d level partly filled, and no run started from a Jahn–Teller distortion that alternates from ion to ion. So r²SCAN+U could have missed a gap that needs such a distortion, or an order of the orbitals or charges.", "The crystal comes out as a metal with its U, which suits insulators: a U favours moments, and an order of charges or orbitals that would open a gap can be missed."]}, "run_times": {"this_property": ["r²SCAN+U single point with band energies, 3 runs (5 atoms, 1,458 k-points, spin-polarised): from 19 s (bands at 60 k-points) to 25 s (bands at 140 k-points) on 4 vCPUs (Intel Xeon), summing to 64 s.", "BoltzTraP2, band interpolation and Boltzmann transport, 2 runs (5 atoms, 2 bands): 4 s (140 irreducible k-points) and 5 s (60 irreducible k-points) on 4 vCPUs (AMD EPYC).", "Together these used 4.9 vCPU-minutes."]}}